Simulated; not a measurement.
{"formula": "Cu2MgSnTe4", "space_group": "I-42m", "property": "spin–orbit splittings at the band edges", "method": {"name": "r²SCAN with spin–orbit coupling", "program": "dft", "known_error": "In our tests on 11 semiconductors with no atom heavier than tellurium, r²SCAN's split-off energies were typically 5% under the measured ones (in Carrier and Wei, arXiv:cond-mat/0403409), while its gaps are usually too narrow, and its spin splittings have had only one test against measurement (Sakano et al., arXiv:1205.3005)."}, "notes": ["The bands, and so the gap, were made self-consistent with spin–orbit coupling, with no atom moved.", "Coordinates of k are in the reciprocal axes of the conventional cell.", "The remaining notes are on the crystal's structure and ground state.", "The ground state's two gaps alone don't show whether spin–orbit coupling has inverted the bands.", "r²SCAN+rVV10 puts Cu's and Ag's filled d levels too high, so such a compound's gap is typically 0.6 to 1.1 eV too narrow, and can close.", "With spin–orbit coupling a gap in r²SCAN+rVV10 is usually too narrow, unless the bands are inverted, so it needn't be nearer the real one than the gap without."], "caution": "Some of these results are doubtful; see the notes after them.", "values": {"r²SCAN_gap_without_the_coupling_eV": 0.41, "r²SCAN_gap_with_the_coupling_eV": 0.25, "valence_top_at": "near k = (0.02, 0, 0)", "conduction_bottom_at": "Γ", "valence_split_off_energy_eV": 0.48, "valence_spin_splitting_meV": 10, "valence_spin_splitting_coefficient_α_eV_Å": 0.25, "conduction_spin_splitting_meV": 2, "conduction_spin_splitting_coefficient_α_eV_Å": 0.31}, "structure": {"cell": {"a": 6.199, "c": 12.294}, "sites": [["Cu", "4d", 0, 0.5, 0.25], ["Mg", "2a", 0, 0, 0], ["Sn", "2b", 0, 0, 0.5], ["Te", "8i", 0.2497, 0.2497, 0.1406]], "relaxed_in": "r²SCAN+rVV10", "starting_structure": "a calculated one from the Open Quantum Materials Database"}, "ground_state": {"method": "r²SCAN+rVV10", "program": "dft", "energy_above_hull_meV_per_atom": 28, "magnetic_order": "none"}, "notes_on_the_results": {"notes": ["In so narrow a gap the coupling may have inverted the bands, which this calculation doesn't check.", "r²SCAN's gap with the coupling, 0.25 eV, is well under HSE06's with spin–orbit coupling, 0.71, which can make the spin splittings many times too large.", "Without the coupling, the valence edge at Γ has three levels within 11 meV. With it, the second pair of levels there lies 8.9 meV lower than the first, and the third 487 meV lower. That fits one threefold level which the crystal field has split, with a split-off energy of 483 meV, though the levels' orbitals weren't examined.", "Without the coupling, the conduction edge isn't a threefold level that lies clear of the other bands, so it gets no split-off energy.", "Spins at the valence edge: the band's two branches lie 10 meV apart. The edge lies 0.016 Å⁻¹ from Γ, where time reversal makes them meet, and 1.6 meV higher than the band there. Near Γ they part by 2αk, with a linear coefficient α of 0.25 eV Å across [0 0 1] and next to nothing along it. The spins turn the opposite way to k as k goes round the point, in Dresselhaus's pattern. Their component along any one axis makes up at most 50% of their squared length, with each direction of k weighted by its splitting squared.", "Spins at the conduction edge: the band's two branches lie 1.6 meV apart. Near Γ they part by 2αk, with a linear coefficient α of 0.31 eV Å across [0 0 1] and next to nothing along it. The spins turn the opposite way to k as k goes round the point, in Dresselhaus's pattern. Their component along any one axis makes up at most 50% of their squared length, with each direction of k weighted by its splitting squared."]}, "run_times": {"this_property": ["r²SCAN single point, 2 runs (8 atoms): 6 s (36 k-points) and 15 s (144 k-points) on 4 vCPUs (AMD EPYC).", "r²SCAN single point with band energies, 2 runs (8 atoms, 5×5×5 k-mesh): 12 s (bands at 7 k-points) and 26 s (bands at 61 k-points) on 4 vCPUs (AMD EPYC).", "r²SCAN+SOC single point with band energies (8 atoms, 75 k-points, with a search for the band edges): 3.1 min on 16 vCPUs (AMD EPYC).", "Together these used 53 vCPU-minutes."]}}